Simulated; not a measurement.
{"formula": "Y3Ru2Tl", "space_group": "P4/mmm", "property": "Mössbauer parameters", "of": {"nucleus": "99Ru"}, "method": {"name": "r²SCAN", "program": "dft", "known_error": "In our tests its isomer shifts missed 11 measured ones by 0.06 mm/s on average, of a range of 1.9."}, "notes": ["The parameters are for atoms at rest. Velocities are for the γ ray of 89.4 keV. The coupling is eQVzz, for the excited level's tabulated quadrupole moment Q of +231 mb (Stone, IAEA, INDC(NDS)-0833, 2021).", "The isomer shift is against Ru metal, from the density at the nucleus by a straight line that is fitted to the measured shifts of 11 sites. Four of those are complex ions, which we calculated in salts of our own choice. We haven't compared this nucleus's calculated couplings with measured ones.", "Spin–orbit coupling is left out, which can move the gradients at and beside Tl. In our tests it moved some heavy elements' by next to nothing, and Bi's in Bi₂Se₃ by over half."], "values": {"sites": {"Ru": {"isomer_shift_mm_per_s": -0.15, "quadrupole_coupling_mm_per_s": 0.2, "Vzz_1e21_V_per_m2": 2.57, "asymmetry": 0, "Vzz_axis": "along c"}}}, "structure": {"cell": {"a": 3.459, "c": 11.109}, "sites": [["Y", "1a", 0, 0, 0], ["Y", "2g", 0, 0, 0.2973], ["Ru", "2h", 0.5, 0.5, 0.1557], ["Tl", "1d", 0.5, 0.5, 0.5]], "relaxed_in": "r²SCAN", "starting_structure": "a calculated one from the Alexandria database"}, "ground_state": {"method": "r²SCAN", "program": "dft", "energy_above_hull_meV_per_atom": 3, "magnetic_order": "none"}, "notes_on_the_results": {"notes": ["By Löwdin's projections, Ru's d orbitals hold 7.54 electrons, and dxy + dx²−y² − (dxz + dyz)/2 − dz² is −0.04, with z along the axis of Vzz. These counts move charge from anions to cations, so they compare only between sites with like neighbours, and to about 0.03 electron. A positive imbalance makes Vzz more positive, but uneven p orbitals, which aren't counted, often outweigh it."]}, "run_times": {"this_property": ["r²SCAN single point with electric field gradients (6 atoms, 2,890 k-points): 13 s on 16 vCPUs (Intel Xeon).", "r²SCAN single point with electric field gradients (6 atoms, 1,296 k-points): 22 s on 4 vCPUs (Intel Xeon).", "r²SCAN single point (6 atoms, 600 k-points): 21 s on 4 vCPUs (Intel Xeon).", "Together these used 6.3 vCPU-minutes."]}}